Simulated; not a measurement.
{"formula": "NbIr4Zn3", "space_group": "P4/mmm", "property": "Bader charges", "method": {"name": "r²SCAN, with Bader's analysis of the density", "program": "our DFT code", "known_error": "In our tests on over 100 crystals, our DFT code's and VASP's mean charges of an element differed by 0.01 e in the median, and by about 0.3 e at most, in perchlorates, where our DFT code's match a calculation with all the electrons."}, "notes": ["A Bader charge is not an oxidation state: in a salt it's usually smaller, and in an alloy it also counts how the atoms share the space.", "Our own script averages the atoms' charges, and gives any maximum of the density on a bond between two like atoms of a non-metal or metalloid to those atoms.", "Electrons between the atoms, as in an electride, count as an atom's unless the density has a maximum there.", "The values leave out spin–orbit coupling."], "values": {"mean_charges_e": {"Nb": 1.64, "Ir": -0.84, "Zn": 0.58}, "mean_basin_volumes_Å3": {"Nb": 11.2, "Ir": 18.2, "Zn": 9.8}}, "structure": {"cell": {"a": 4.296, "c": 6.142}, "sites": [["Nb", "1a", 0, 0, 0], ["Ir", "4i", 0, 0.5, 0.2559], ["Zn", "1b", 0, 0, 0.5], ["Zn", "1c", 0.5, 0.5, 0], ["Zn", "1d", 0.5, 0.5, 0.5]], "relaxed_in": "r²SCAN", "starting_structure": "a calculated one from the Alexandria database"}, "ground_state": {"method": "r²SCAN", "program": "our DFT code", "energy_above_hull_meV_per_atom": 50, "magnetic_order": "none"}, "run_times": {"this_property": ["Our DFT code, r²SCAN single point with Bader charges (8 atoms, 768 k-points): 31 s on 4 vCPUs (Intel Xeon)."]}}